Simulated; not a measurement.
{"property": "core-level binding energies and their shifts (XPS)", "surface": "Ru(0001), with a full layer of H in fcc hollows", "species": "O (oxygen atom), adsorbed whole. It is bonded to 3 Ru of the surface, in a hollow with an atom of the next layer beneath it. Within the slab 6 Ru–H bonds opened.", "structure_from": "r²SCAN+rVV10 in our DFT code relaxed it, after a search with a learned potential. It's the lowest structure found in which the adsorbate stays whole, but the search also met a lower product of a reaction. In that functional it lies at -3.86 eV from the clean slab and the free adsorbate.", "series": ["Core levels after adsorption of single atoms on Ru(0001), with a full layer of H in fcc hollows, changing the element", "Core levels after adsorption of O on Ru(0001), changing how the surface is ended"], "slab": "The slab was cut from the bulk crystal, with 4 atomic layers. The lowest 2 are held at the bulk's places. Here its cell has 64 Ru, 16 H and O in all, on 1.01 nm², which makes 0.99 of the added species per nm².", "definition": "A binding energy is the energy that takes one electron out of that atom's core shell, with the other electrons relaxed and the nuclei held, as in the main line of an X-ray photoelectron spectrum (XPS). It counts from the Fermi level. For a shift from a gas, the clean face's work function is added. A shift is this line less the other, so that a positive one is a higher binding energy. Its initial-state part is the change in the depth of the shell's Kohn–Sham level without a hole, and its final-state part is the rest, which is negative where the hole is better screened. Satellites, multiplets and vibrations are left out.", "method": "Plane-wave PAW DFT in VASP 6.6.1, in r²SCAN, RPBE and PBEsol, all on that one structure, with a cutoff of 450 eV, real-space projectors, Gaussian smearing of 0.15 eV, a shifted 3×3 mesh, and the Coulomb kernel cut off across the vacuum. The PAW files are Ru, H and O. Each energy is the difference of two self-consistent total energies, with and without the hole (ΔSCF). The hole is spherical and has no spin, and the rest of the core is frozen. The runs have no spin. The electron goes to the Fermi level. Our own classical correction, for a charge and its mirror image with the calculated dipole, takes out the repulsion of the hole's periodic images. Charges are Bader's, from critic2, and count the hole's own. They're only a rough guide to a shift, since a hole makes its atom's basin swell, and the border between two atoms of one element moves easily. So a species' gain of Bader electrons overstates what the hole draws from the slab, most of all where its atom is bonded to the surface. A bond here is a distance within about 0.4 Å of the sum of two covalent radii.", "scale": "The calculation gives only differences, so each functional is made to match one measured line of each element, which no shift depends on: O 1s at 539.9 eV in H2O gas (as given by Ozaki et al., 2016); Ru 3d5/2 at 280 eV from the Fermi level in ruthenium (as given by the X-Ray Data Booklet).", "known_errors": "Our lab check was on faces of metals, clean and with atoms or small molecules. r²SCAN missed 19 measured shifts of the substrate's own top atoms by 0.07 eV on average, or 20% of their mean size (RPBE by 0.06 eV and PBEsol by 0.06 eV), and by 0.1 at most, and had the right sign in 15 of the 15 of 0.2 eV or more. It missed 34 binding energies by 0.20 eV on average, or 0.05% (RPBE by 0.26 eV and PBEsol by 0.27 eV), and by 0.7 at most. In a change of those from one species or surface to another it missed by 0.29 eV, or 23% of the changes' mean size. That met our own marks. On the molecules by which we chose the PAW files, r²SCAN's shifts differed on average from those of all-electron PySCF, whose whole core relaxes, by 0.03 eV for O (2%; 8 molecules; 0.05 eV in the final-state part alone) and 0.34 eV for Ru (5%; 3 molecules; 0.07 eV in the final-state part alone). In tests on Al, Cu or Ru, a line moved by 0.02 eV on average and 0.07 at most with the holes twice as far apart, at the same coverage (6 holes, in PBEsol); by 0.01 eV on average and 0.02 at most with a finer k-mesh (6 holes, in PBEsol); by 0.04 eV on average and 0.14 at most with a cutoff of 600 eV and exact projectors (6 holes, in r²SCAN). At the top of a tall species the holes' distance moved one by 0.11 eV. No thicker slab of a metal was tested. No shift of a surface species from a free molecule was checked against measurements, and such a one also has the error of the face's vacuum level. The lines are for this coverage, and include the field of the species in the other cells. In three PBEsol tests outside metals, a quarter of the coverage moved a line by 0.14 to 0.37 eV, or 14 to 27% of the species' change to the vacuum level. A line also depends on its structure: bonds 0.02 Å shorter moved one molecule's Hf 4f by 0.22 eV.", "substrate": {"about": "Its own lines are of a hole in a supercell of 96 atoms of the bulk crystal, at the slab's calculated lattice. The scales' crystals have lattices of their own, so even a pure metal's line can differ a little from the one that sets its scale.", "binding_energy_eV": {"Ru 3d5/2": {"r²SCAN": 279.99, "RPBE": 280.0, "PBEsol": 279.99}}, "clean_face's_work_function_eV": {"r²SCAN": 5.0, "RPBE": 4.84, "PBEsol": 5.03}, "work_function_with_the_species_in_r²SCAN_eV": 5.15}, "lines": [{"line": "O 1s", "atom": "O1", "which_is": "O, bonded to 3 Ru of the surface", "atoms_like_it_with_itself": 1, "bond_lengths_ang": {"surface Ru": [1.98, 1.99, 1.99]}, "height_over_the_clean_face's_outermost_heavy_atom_ang": 1.2, "binding_energy_eV": {"r²SCAN": 529.97, "RPBE": 530.09, "PBEsol": 530.33}, "shifts": [{"from": "free H2O's O bonded to 2 H", "eV": {"r²SCAN": -4.93, "RPBE": -4.97, "PBEsol": -4.54}, "initial-state_part_in_r²SCAN_eV": 1.66, "final-state_part_in_r²SCAN_eV": -6.59}], "in_r²SCAN": {"bader_charge_without_and_with_the_hole_e": [-0.8, -0.63], "species'_gain_of_bader_electrons_with_the_hole": 0.83, "correction_for_the_hole's_images_already_included_eV": 0.0}}, {"line": "Ru 3d5/2", "atom": "Ru2", "which_is": "surface Ru bonded to H and 9 Ru, and to O of the species", "atoms_like_it_with_itself": 3, "bond_lengths_ang": {"H": [1.88], "Ru": "2.60 to 2.74", "species O": [1.99]}, "height_over_the_clean_face's_outermost_heavy_atom_ang": 0.0, "binding_energy_eV": {"r²SCAN": 280.07, "RPBE": 280.06, "PBEsol": 280.05}, "shifts": [{"from": "the substrate's own line", "eV": {"r²SCAN": 0.07, "RPBE": 0.06, "PBEsol": 0.06}, "initial-state_part_in_r²SCAN_eV": 0.16, "final-state_part_in_r²SCAN_eV": -0.09}], "in_r²SCAN": {"bader_charge_without_and_with_the_hole_e": [0.34, 0.01], "correction_for_the_hole's_images_already_included_eV": 0.0}}], "agreement_of_the_functionals": {"shifts_whose_sign_they_agree_on": 1, "shifts_whose_sign_they_disagree_on": 0, "other_shifts_within_0.1_eV_of_zero_in_one_or_more": 1, "their_mean_span": "0.22 eV, or 9% of the shifts' mean size"}, "clean_face's_top_atoms'_binding_energies_in_r²SCAN_eV": ["Ru bonded to 3 H and 9 Ru, 0.0 Å deep: 279.77", "Ru bonded to 12 Ru, 2.1 Å deep: 280.10"], "structure": {"about": "In Å, with z along the outward normal. The atoms with lines are numbered, and the rest of the species and the slab's nearest atoms follow.", "cell_ang": [[10.788, 0.0, 0.0], [-5.394, 9.343, 0.0], [0.0, 0.0, 18.0]], "atoms": ["O1 0.00 0.00 0.00", "Ru2 -1.37 -0.78 -1.21", "H -2.71 -1.56 -0.15", "Ru 1.36 -0.79 -1.20", "Ru -0.01 1.58 -1.21", "H 2.19 1.26 0.32", "H 0.00 -2.53 0.32", "H -2.19 1.26 0.31", "Ru -1.36 -2.33 -3.30", "Ru -2.70 0.00 -3.31", "Ru -4.04 -0.79 -1.22", "Ru -0.01 0.00 -3.37", "Ru -2.71 -3.10 -1.22", "Ru -2.70 1.56 -1.18", "Ru -0.01 -3.11 -1.17", "H 2.71 -1.57 -0.15", "H -0.01 3.13 -0.15", "H -4.04 0.84 -0.20", "H -1.31 -3.90 -0.19", "Ru 2.69 1.56 -1.17"]}, "run_times": ["the ground state of a slab in VASP, in PBEsol and then RPBE and then r²SCAN (81 atoms): 2,006 s on 16 vCPUs (AMD EPYC).", "a core hole of a slab in VASP, in PBEsol and then RPBE and then r²SCAN, 2 runs (81 atoms): 1,022 to 2,224 s each on 16 vCPUs (AMD EPYC)."]}